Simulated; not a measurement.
{"formula": "RbAsF6", "space_group": "R-3", "property": "lattice thermal conductivity", "of": {"temperature_K": 600}, "method": {"name": "the phonons' Boltzmann equation with three-phonon, four-phonon and isotope scattering, and wave-like tunnelling between branches, on forces from r²SCAN", "program": "The DFT code, phono3py 4.13 and FourPhonon 1.3, with our own scripts for the force constants", "known_error": "In our tests near 300 K, some in PBEsol, crystals that were too anharmonic for this method or had imaginary modes came out at 0.3 to 4 times the measured value."}, "notes": ["The crystal is taken as perfectly ordered, and any mixing of its elements on one kind of site, as in a solid solution, would usually lower the conductivity, and greatly if their masses differ widely.", "Wavevectors q are in the reciprocal axes of the conventional cell.", "The remaining notes are on the crystal's structure and ground state.", "The gap of a halide in r²SCAN is typically 25 to 35% too narrow, by our tests."], "caution": "Some of these results are doubtful; see the notes after them.", "values": {"conductivity_W_per_m_K": null}, "structure": {"cell": {"a": 7.459, "c": 7.481}, "sites": [["Rb", "3a", 0, 0, 0], ["As", "3b", 0, 0, 0.5], ["F", "18f", 0.0612, 0.2126, 0.6357]], "relaxed_in": "r²SCAN", "starting_structure": "a calculated one from the Materials Project"}, "ground_state": {"method": "r²SCAN", "program": "dft", "energy_above_hull_meV_per_atom": 0, "magnetic_order": "none"}, "notes_on_the_results": {"notes": ["The conductivity isn't settled, since at 600 K the calculated widths of its phonons are on average 34.1% of their frequencies, counting none as over 100%, and we trust this perturbation theory only up to 8%. Without four-phonon scattering, whose calculated rates are unsure once they are so high, the mean width would be 2.3%. The fitted force constants give no imaginary phonon.", "The solution itself came to 0.68 W/(m K), as a mean over directions. That and the figures below may be far off, and count as no values. In our tests, crystals that were too anharmonic mostly came out at 0.4 to 0.9 times their measured conductivities, but CuI at 4 times. The force constants were fitted to the forces in 170 randomly displaced supercells, with Born charges found by perturbation theory with r²SCAN.", "By direction, the solution came to 0.64 W/(m K) in the plane of a and b, and 0.76 along c.", "The heat capacity is 2.58 MJ/(m³ K). In displacements as large as classical thermal motion's, the cubic forces are 21% of the harmonic ones. The strongest bonds set that figure, which says little of a loosely held atom. Over all the modes, most of which carry little heat, the phonons' widths are on average 34.1% of their frequencies, and would be 2.3% without four-phonon scattering. Four-phonon collisions make 59% of the scattering of those that carry the heat.", "Half of the heat is carried by phonons below 40 cm⁻¹, and nine tenths below 386, in a spectrum that reaches 727 and whose widest gap runs from 416 to 558. Half is carried by free paths of over 1.3 nm, in modes that hold 2.0% of the heat capacity. Half is carried by phonons that are faster than 1.7 km/s, and half by those that live longer than 0.89 ps. These medians follow whichever modes still carry the heat, so more scattering can raise them.", "By frequency, in steps of 50 cm⁻¹ from zero, the shares of the heat are 67, 11, 0, 0, 0, 0, 0, 15 and 3%, with 3% above 450. By branch, counted from the lowest at each wavevector, the first 6 carry 34, 20, 21, 2, 1 and 0%, and the other 18 together 22%.", "These are the 8 modes with the largest shares of the heat on this mesh of 1,029 wavevectors, each with its number of equivalent wavevectors, its frequency, speed and lifetime, and their joint share: branch 3 at q = (1/7, 0, 0), ×6, 22 cm⁻¹, 3.0 km/s, 1.7 ps, 3.0%; branch 1 at q = (1/7, 0, 0), ×6, 8 cm⁻¹, 1.1 km/s, 11 ps, 2.8%; branch 3 at q = (1/7, 0, 1/7), ×6, 27 cm⁻¹, 2.7 km/s, 1.8 ps, 2.1%; branch 2 at q = (1/7, 0, 0), ×6, 14 cm⁻¹, 1.9 km/s, 2.8 ps, 1.9%; branch 3 at q = (0, 1/7, 1/7), ×6, 25 cm⁻¹, 2.5 km/s, 1.7 ps, 1.8%; branch 3 at q = (1/7, 1/7, 0), ×6, 38 cm⁻¹, 2.8 km/s, 1.2 ps, 1.3%; branch 3 at q = (0, 0, 1/7), ×2, 20 cm⁻¹, 3.1 km/s, 2.0 ps, 1.2%; branch 1 at q = (0, 1/7, 1/7), ×6, 17 cm⁻¹, 1.8 km/s, 2.2 ps, 1.2%. The modes nearest Γ also stand for the longer waves that the mesh misses, so their shares, and those of the lowest frequencies, depend on the mesh. The four-phonon rates are sampled at random, so the lifetime and share of a mode that is scattered mostly that way can be far off.", "It would be the same with one isotope of each element, and the same by relaxation times. Tunnelling between modes gives 73% of it, or 0.49 W/(m K), which is left out of the shares of the heat above. Our own correction for the longest sound waves, which phono3py's mesh samples poorly, gives 2% of the conductivity. In grains of 100 nm, whose walls scatter every phonon, it is 0.67 W/(m K), or 99% as much. That includes 0.49 W/(m K) of tunnelling, which was calculated again with the walls' scattering added to the modes' widths. Of the heat in those grains, tunnelling aside, half is carried below 40 cm⁻¹ and nine tenths below 387, and the lowest three branches carry 74%. With tunnelling, the conductivity within such a grain is 0.63 W/(m K) along a, 0.63 along b and 0.76 along c. Tunnelling isn't calculated again for the mean value with one isotope of each element, but is held at 0.49 W/(m K). No value is given without four-phonon scattering, since it came out over three times as high or unphysical, as can happen where a mode has almost no three-phonon decay on the mesh.", "By the fitted force constants, the lowest optical mode at Γ is 68 cm⁻¹, moving the atoms mostly perpendicular to c, with 100% of its kinetic energy on F; and the lowest mode of the waves that double the cell, at q = (0, 1/2, 1), is 32 cm⁻¹, moving the atoms mostly along c, with 41% of its kinetic energy on F, 32% on Rb and 27% on As. Under 40 cm⁻¹ the fit can be off by tens of cm⁻¹, and can hide a weak instability. A mode can be low because its atoms are heavy, so these shares needn't show which atom is held most loosely.", "At 600 K its phonons are strongly damped. Heat then also shifts their frequencies, which is left out, and can change the value by a third or more.", "A separate calculation of its harmonic spectrum, by frozen waves, found no imaginary mode at its own wavevectors."]}, "run_times": {"this_property": ["Drawing of randomly displaced supercells: 1 s on 4 vCPUs (AMD EPYC).", "r²SCAN single point, 172 runs: from 5 s (32 atoms, 4 k-points) to 25 s (32 atoms, 12 k-points) on 4 vCPUs (AMD EPYC), summing to 39 min.", "r²SCAN single point, 2 runs (40 atoms, 12 k-points): 8 to 11 s each on 16 vCPUs (AMD EPYC).", "r²SCAN DFPT permittivity and Born charges with their ground state (8 atoms, 81 k-points, further k-points of its own for the field's response): 6 s on 16 vCPUs (AMD EPYC).", "phono3py and FourPhonon, phonon Boltzmann transport with three-phonon scattering and randomly sampled four-phonon processes, after a fit of force constants to given forces (8 atoms, 1,029 three-phonon q-points): 2.2 min on 16 vCPUs (Intel Xeon).", "Together these used 3.3 vCPU-hours."]}}